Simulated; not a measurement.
{"formula": "ScMg3Pd3", "space_group": "R3m", "property": "relaxed structure and formation energy", "method": {"name": "r²SCAN", "program": "dft", "known_error": "On alloys and other crystals with few anions or none in our tests, it missed measured formation enthalpies by 0.05 eV per atom and volumes by 1.5% on average. Its competing phases and elements may have used any of our builds. Put on one zero, their energies agreed within 0.13 meV per atom in nine of ten, but about one magnetic run in fifty ended in another state."}, "notes": ["A learned potential took the relaxation's first steps, and DFT finished it. No distortion of lower symmetry was looked for, except any that an order of spins or orbitals brings, so the crystal may be unstable against one.", "The hull is built from a list of measured and predicted phases of these elements, in the same method. Most of those were relaxed by a learned potential and then loosely by DFT, which in a few left the potential's cell as it was.", "In our tests the cohesive energies of 22 transition metals missed by 0.4 eV per atom on average, and a compound carries its elements' errors in proportion.", "The states at the Fermi level are averaged over about 0.1 eV.", "The formation energy is relative to hcp Sc (ferromagnetic in r²SCAN, unlike the real metal; the moments lower that metal by about 40 meV per Sc atom), hcp Mg and fcc Pd (ferromagnetic in r²SCAN, unlike the real metal; the moments lower that metal by about 10 meV per Pd atom).", "Our list of phases has no other structure of this formula, so none was compared."], "values": {"formation_energy_eV_per_atom": -0.62, "energy_above_hull_meV_per_atom": 81, "cohesive_energy_eV_per_atom": 3.69, "band_gap_eV": 0.0, "states_at_fermi_level_per_eV_per_atom": 0.33, "unenhanced_sommerfeld_coefficient_mJ_per_K2_per_mol_of_atoms": 0.78, "density_g_per_cm3": 5.73, "volume_Å3_per_atom": 18.11, "magnetic_order": "none", "dimensions_of_bonding": 3, "is_polar": true, "nearest_neighbours_Å": {"Sc–Pd": 2.62, "Mg–Pd": 2.63}, "neighbours": {"Sc": "6 Pd (3 at 2.62 and 3 at 2.94 Å) and 6 Mg (3 at 3.19 and 3 at 3.31 Å)", "Mg": "6 Pd at 2.63 to 2.91 Å, 2 Sc at 3.19 and 3.31 Å and 4 Mg at 3.23 Å", "Pd": "2 Sc at 2.62 and 2.94 Å, 6 Mg at 2.63 to 2.91 Å and 4 Pd at 3.16 Å"}, "lowest_mixture_of_other_formulas": [{"formula": "ScMgPd2", "space_group": "Fm-3m", "share_of_atoms": 0.571, "formation_energy_eV_per_atom": -0.831, "structure_is_from": "the Materials Project"}, {"formula": "Mg2Pd", "space_group": "Fd-3m", "share_of_atoms": 0.429, "formation_energy_eV_per_atom": -0.528, "structure_is_from": "the Materials Project"}], "energy_above_that_mixture_meV_per_atom": 81}, "structure": {"cell": {"a": 8.933, "c": 5.503}, "sites": [["Sc", "3a", 0, 0, 0], ["Mg", "9b", 0.1425, 0.8575, 0.4493], ["Pd", "9b", 0.1669, 0.8331, 0.9249]], "relaxed_in": "r²SCAN", "before_relaxation": {"source": "a calculated one from the Alexandria database", "space_group": "R3m", "cell": {"a": 9.006, "c": 5.548}, "sites": [["Sc", "3a", 0, 0, 0], ["Mg", "9b", 0.1458, 0.8542, 0.4355], ["Pd", "9b", 0.1671, 0.8329, 0.9138]]}}, "notes_on_the_results": {"notes": ["No lower state came from starting with parallel or opposed spins."]}, "run_times": {"relaxation_and_ground_state": ["The learned potential PET-MAD, first guess at the structure, which DFT may not use (7 atoms): 13 s on 4 vCPUs (AMD EPYC).", "r²SCAN single point, 8 runs: from 10 s (7 atoms, 256 k-points, light settings) to 24 s (14 atoms, 128 k-points, spin-polarised, light settings) on 4 vCPUs (AMD EPYC), summing to 2.2 min.", "r²SCAN single point, 2 runs (14 atoms, 128 k-points, spin-polarised, light settings): 18 to 21 s each on 16 vCPUs (AMD EPYC).", "r²SCAN relaxation (7 atoms, 7×7×7 k-mesh, 5 steps): 21 s on 4 vCPUs (AMD EPYC).", "r²SCAN single point with band energies (7 atoms, 7×7×7 k-mesh, bands at 189 k-points): 28 s on 4 vCPUs (AMD EPYC).", "Together these used 23 vCPU-minutes."]}}